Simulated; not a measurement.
{"material": "amorphous Sc₀.₉Ga₀.₁O₁.₅ on GaN", "family": "amorphous insulators on GaN and silicon carbide", "design": {"channel": "GaN", "host": "Sc", "guest": "Ga", "share": 0.1, "nitrogen": 0}, "what": "one cell of amorphous Sc₀.₉Ga₀.₁O₁.₅", "formula": "Ga4Sc38O63", "method": "Quenched from the melt with the learned potential PET-MAD, which also gave the vibrations, and relaxed with its cell in r²SCAN (our DFT code). The gap with vibrations is from one snapshot, so its difference from the gap at rest is noisy. A gap is at Γ. It passes over one filled level for every 20 anions, and up to as many empty ones that are spread over fewer than ten atoms. Our DFT code is version 0.2.0, and VASP is version 6.6.1, in our patched build r10. PET-MAD gives forces in two ways, as the gradient of its energy and by a quicker direct prediction, which needn't agree with it. This cell was quenched with the gradient, and the glasses in the method's own check against measurements with the direct forces. The optical permittivity is from r²SCAN in VASP.", "check_against_measurements": {"summary": "Barriers for holes were compared with 18 photoemission values from three groups, mostly of simple oxides on GaN. A change of insulator within one group's values was 0.63 eV off, against 1.03 eV for predicting no change, but among the metal oxides alone it was hardly better than predicting no change. Barriers for electrons failed the same check (1.6 eV off, no better than no change), and oxynitrides, the interface's own dipole and the other properties are unchecked.", "properties": {"barrier for holes": {"bar": "missed, with an error in a change of 0.63 eV, where 0.5 was allowed and predicting no change gives 1.03", "least_change_taken_as_resolved": "0.65 eV"}}, "failed": {"barrier for electrons": "an error in a change of 1.63 eV, against a bar of 0.50 and 1.60 for predicting no change"}}, "known_limit": "Against 12 measured cases on GaN and SiC, ten of this method's conduction edges were within about 0.8 eV, as often high as low. MgO's was about 3 eV too low, and that of an oxide of Al and Ti 1.5 eV too high. So a change in the barrier for electrons between insulators was no better than predicting none.", "caveats": ["By our own rule, a cell is partly crystallised if its cations' strongest Bragg peak is over half a perfect crystal's. Glassy ones have 0.15 to 0.4 of it, and some lie between.", "The hybrid's gaps of these glasses can miss those of real films by about 2 eV either way. Silica's is 9.9 eV against a measured 8.9 (Afanas'ev and Stesmans, 2000), and MgO's barriers on GaN are 2.3 eV for holes and 0.1 for electrons, against a measured 1.2 and 2.8 (Supardan and colleagues, 2019)."], "quench_ps": 13.8, "partly_crystallised": false, "density_g_cm3": 3.785, "optical_permittivity_zz": 4.155, "gap_ev": {"r2scan": 4.156, "hse06": 5.32, "dielectric_dependent_pbe0": 5.983, "dielectric_dependent_pbe0_with_vibrations": 5.672}, "cations": {"Ga": {"anions_around": 4.0, "median_bond_angstrom": 1.855}, "Sc": {"anions_around": 5.947, "median_bond_angstrom": 2.105}}, "largest_force_left_ev_angstrom": 0.036, "structure_from_learned_potential": {"lattice_angstrom": [[11.008, 0.0, 0.0], [0.0, 11.008, 0.0], [0.0, 0.0, 11.008]], "sites_fractional": [["Sc", 0.5098, 0.5665, 0.1288], ["O", 0.6949, 0.8488, 0.1974], ["Sc", 0.0582, 0.5466, 0.5713], ["Sc", 0.2194, 0.5477, 0.1184], ["Ga", 0.2902, 0.0241, 0.4], ["Sc", 0.1485, 0.5254, 0.8316], ["O", 0.4953, 0.9543, 0.7828], ["Sc", 0.0583, 0.9883, 0.5916], ["Sc", 0.1608, 0.2542, 0.5966], ["O", 0.6626, 0.084, 0.5652], ["Sc", 0.8613, 0.1538, 0.0873], ["O", 0.2257, 0.4285, 0.969], ["O", 0.5192, 0.3215, 0.7716], ["O", 0.3642, 0.5174, 0.221], ["O", 0.9079, 0.769, 0.1036], ["O", 0.535, 0.9744, 0.3388], ["O", 0.9875, 0.9902, 0.0199], ["Sc", 0.359, 0.3036, 0.8864], ["O", 0.2915, 0.3284, 0.4891], ["O", 0.3033, 0.2224, 0.7223], ["Sc", 0.6227, 0.0155, 0.1871], ["Sc", 0.3319, 0.6378, 0.6213], ["O", 0.7863, 0.3289, 0.0659], ["Ga", 0.7429, 0.4317, 0.1862], ["Sc", 0.0817, 0.0771, 0.8877], ["O", 0.7477, 0.5787, 0.1027], ["Sc", 0.3406, 0.0339, 0.7179], ["O", 0.1015, 0.6906, 0.9428], ["O", 0.0073, 0.8201, 0.5235], ["O", 0.0101, 0.2365, 0.1869], ["O", 0.5564, 0.7076, 0.9637], ["O", 0.9797, 0.6072, 0.4039], ["Sc", 0.6449, 0.301, 0.943], ["O", 0.7192, 0.9057, 0.9296], ["Sc", 0.3033, 0.4747, 0.3828], ["O", 0.8418, 0.2899, 0.6121], ["Sc", 0.581, 0.8054, 0.7146], ["Sc", 0.8663, 0.9008, 0.2559], ["Sc", 0.0808, 0.8419, 0.0979], ["O", 0.1758, 0.4006, 0.2665], ["O", 0.7571, 0.3882, 0.8094], ["O", 0.0234, 0.4955, 0.1271], ["Sc", 0.9364, 0.3147, 0.7733], ["Sc", 0.8713, 0.239, 0.448], ["O", 0.2252, 0.915, 0.6419], ["Sc", 0.1148, 0.7641, 0.3848], ["O", 0.0209, 0.9192, 0.7744], ["O", 0.1714, 0.6946, 0.2179], ["Sc", 0.8536, 0.7094, 0.5057], ["O", 0.5901, 0.4465, 0.2526], ["O", 0.4405, 0.5284, 0.5073], ["O", 0.6711, 0.1348, 0.0588], ["O", 0.2122, 0.6062, 0.474], ["Sc", 0.4761, 0.5749, 0.8555], ["Sc", 0.0694, 0.3292, 0.0321], ["O", 0.4882, 0.9559, 0.0589], ["O", 0.1541, 0.651, 0.6949], ["O", 0.9108, 0.0664, 0.5072], ["Sc", 0.6111, 0.7885, 0.3662], ["Sc", 0.7156, 0.7528, 0.0436], ["Sc", 0.9945, 0.4521, 0.3027], ["O", 0.4495, 0.1742, 0.964], ["O", 0.2558, 0.9612, 0.8769], ["O", 0.0337, 0.3228, 0.4438], ["Sc", 0.8612, 0.8602, 0.8372], ["Sc", 0.1712, 0.8144, 0.7851], ["O", 0.0567, 0.1508, 0.7105], ["O", 0.3881, 0.069, 0.5333], ["O", 0.0896, 0.4052, 0.6857], ["O", 0.3805, 0.7353, 0.7797], ["O", 0.8218, 0.3877, 0.3312], ["Sc", 0.3985, 0.8244, 0.9569], ["O", 0.3503, 0.6645, 0.0413], ["Sc", 0.6075, 0.4826, 0.4285], ["Ga", 0.5328, 0.0025, 0.5018], ["O", 0.7699, 0.8508, 0.6724], ["Sc", 0.6732, 0.2537, 0.676], ["O", 0.9633, 0.2177, 0.9295], ["Sc", 0.1474, 0.225, 0.309], ["O", 0.9872, 0.4609, 0.8914], ["O", 0.153, 0.104, 0.4663], ["O", 0.6972, 0.1586, 0.8265], ["Sc", 0.425, 0.3615, 0.6184], ["O", 0.0437, 0.8918, 0.2709], ["O", 0.8046, 0.0676, 0.2418], ["Sc", 0.3235, 0.0717, 0.0689], ["O", 0.5393, 0.8353, 0.5439], ["O", 0.2892, 0.1142, 0.2524], ["O", 0.3401, 0.494, 0.7417], ["O", 0.5023, 0.7099, 0.2503], ["Sc", 0.7707, 0.5597, 0.7652], ["O", 0.5105, 0.4426, 0.9794], ["O", 0.8252, 0.6871, 0.883], ["Ga", 0.7852, 0.9709, 0.5508], ["O", 0.8916, 0.5876, 0.6367], ["O", 0.2014, 0.1882, 0.9881], ["Sc", 0.3365, 0.7781, 0.2204], ["O", 0.6027, 0.6199, 0.7288], ["O", 0.266, 0.8935, 0.0977], ["O", 0.6965, 0.6383, 0.4402], ["Sc", 0.5935, 0.042, 0.9159], ["O", 0.5881, 0.3372, 0.5333], ["O", 0.7804, 0.8638, 0.4195], ["Sc", 0.9368, 0.6062, 0.014], ["O", 0.2797, 0.859, 0.3768]]}, "structure_after_r2scan": {"lattice_angstrom": [[11.154, 0.115, 0.177], [0.115, 10.911, -0.177], [0.177, -0.177, 10.805]], "sites_fractional": [["Sc", 0.516, 0.5654, 0.1262], ["O", 0.7035, 0.8792, 0.1867], ["Sc", 0.0552, 0.5517, 0.5731], ["Sc", 0.2209, 0.5486, 0.1112], ["Ga", 0.2965, 0.0205, 0.4082], ["Sc", 0.1509, 0.518, 0.8312], ["O", 0.4939, 0.9467, 0.7856], ["Sc", 0.0579, 0.9926, 0.6002], ["Sc", 0.1621, 0.2526, 0.5952], ["O", 0.6611, 0.0755, 0.5691], ["Sc", 0.856, 0.1707, 0.1051], ["O", 0.2261, 0.4168, 0.9662], ["O", 0.5201, 0.32, 0.761], ["O", 0.3619, 0.5629, 0.2296], ["O", 0.9117, 0.7712, 0.1029], ["O", 0.5278, 0.9754, 0.3431], ["O", 0.9713, 0.0076, 0.067], ["Sc", 0.3714, 0.3104, 0.8782], ["O", 0.2908, 0.3176, 0.4761], ["O", 0.2993, 0.232, 0.7218], ["Sc", 0.6131, 0.0361, 0.1945], ["Sc", 0.3294, 0.6294, 0.6191], ["O", 0.7895, 0.3445, 0.0704], ["Ga", 0.7409, 0.447, 0.1965], ["Sc", 0.0642, 0.0716, 0.9139], ["O", 0.7331, 0.59, 0.1083], ["Sc", 0.3406, 0.0432, 0.7405], ["O", 0.109, 0.6757, 0.9574], ["O", 0.0061, 0.8167, 0.5402], ["O", 0.9999, 0.2549, 0.2045], ["O", 0.5643, 0.7174, 0.9369], ["O", 0.986, 0.6073, 0.4021], ["Sc", 0.6592, 0.3075, 0.9446], ["O", 0.7287, 0.9099, 0.9203], ["Sc", 0.3083, 0.4698, 0.3757], ["O", 0.8435, 0.2868, 0.6041], ["Sc", 0.574, 0.794, 0.7064], ["Sc", 0.875, 0.9262, 0.2349], ["Sc", 0.0898, 0.8265, 0.1081], ["O", 0.191, 0.3972, 0.2496], ["O", 0.7615, 0.388, 0.8095], ["O", 0.025, 0.4996, 0.1313], ["Sc", 0.9384, 0.3095, 0.7714], ["Sc", 0.8757, 0.2299, 0.4322], ["O", 0.2229, 0.9263, 0.6554], ["Sc", 0.1114, 0.7628, 0.391], ["O", 0.0182, 0.916, 0.7993], ["O", 0.1689, 0.697, 0.2149], ["Sc", 0.8501, 0.7078, 0.4954], ["O", 0.5821, 0.4481, 0.2558], ["O", 0.4404, 0.5173, 0.5028], ["O", 0.6633, 0.1502, 0.0612], ["O", 0.2127, 0.5993, 0.4726], ["Sc", 0.4697, 0.5738, 0.8527], ["Sc", 0.0679, 0.33, 0.0367], ["O", 0.4932, 0.9632, 0.06], ["O", 0.1538, 0.6505, 0.7], ["O", 0.9131, 0.0631, 0.5118], ["Sc", 0.6222, 0.7952, 0.3501], ["Sc", 0.7087, 0.7633, 0.0388], ["Sc", 0.995, 0.4437, 0.3025], ["O", 0.4242, 0.1517, 0.9335], ["O", 0.2531, 0.958, 0.8936], ["O", 0.0383, 0.3204, 0.4403], ["Sc", 0.8556, 0.8442, 0.8132], ["Sc", 0.1762, 0.8174, 0.7885], ["O", 0.0571, 0.1518, 0.7191], ["O", 0.3869, 0.0698, 0.547], ["O", 0.0857, 0.4068, 0.6803], ["O", 0.3804, 0.7348, 0.7697], ["O", 0.816, 0.4013, 0.3402], ["Sc", 0.4067, 0.8233, 0.9569], ["O", 0.3626, 0.6451, 0.0133], ["Sc", 0.6144, 0.4798, 0.4347], ["Ga", 0.5301, 0.9984, 0.5108], ["O", 0.7631, 0.8387, 0.6557], ["Sc", 0.6767, 0.25, 0.6682], ["O", 0.9546, 0.2182, 0.9379], ["Sc", 0.1564, 0.225, 0.3067], ["O", 0.992, 0.4539, 0.8948], ["O", 0.1531, 0.0995, 0.4681], ["O", 0.6951, 0.1608, 0.8242], ["Sc", 0.425, 0.3478, 0.6062], ["O", 0.0408, 0.8881, 0.2819], ["O", 0.7955, 0.1007, 0.2684], ["Sc", 0.3171, 0.0616, 0.0671], ["O", 0.5401, 0.829, 0.5339], ["O", 0.296, 0.1057, 0.2575], ["O", 0.3391, 0.4888, 0.7403], ["O", 0.5211, 0.7314, 0.2142], ["Sc", 0.7634, 0.5574, 0.7596], ["O", 0.513, 0.4369, 0.976], ["O", 0.8242, 0.6802, 0.883], ["Ga", 0.7873, 0.9672, 0.5414], ["O", 0.8852, 0.5896, 0.6321], ["O", 0.1792, 0.1739, 0.0193], ["Sc", 0.3422, 0.7654, 0.2315], ["O", 0.599, 0.6063, 0.7131], ["O", 0.2769, 0.8776, 0.1041], ["O", 0.6961, 0.641, 0.4259], ["Sc", 0.5948, 0.0421, 0.9134], ["O", 0.5899, 0.3249, 0.5229], ["O", 0.7893, 0.8632, 0.4032], ["Sc", 0.9357, 0.6051, 0.0158], ["O", 0.2795, 0.8526, 0.3871]]}, "run_times": ["r²SCAN and HSE06 on the channel's crystal in our DFT code (4 atoms): 11 s on 16 vCPUs (Intel Xeon).", "melt and quench of the insulator on the channel with PET-MAD, 10 runs (292 atoms): 1,080 to 1,748 s each on 16 vCPUs (AMD EPYC).", "r²SCAN relaxation of the stack in our DFT code, 10 runs (382 atoms): 403 to 910 s each on 16 vCPUs (AMD EPYC, Intel Xeon).", "melt, quench and vibrations of the glass with PET-MAD, on its energy's gradient, 6 runs (105 atoms): 3,004 to 3,501 s each on 4 vCPUs (AMD EPYC).", "r²SCAN relaxation of the glass in our DFT code, 6 runs (105 atoms): 110 to 344 s each on 16 vCPUs (AMD EPYC, Intel Xeon).", "levels of the glass in our DFT code, once with HSE06 and twice with dielectric-dependent PBE0, 6 runs (105 atoms): 232 to 474 s each on 16 vCPUs (AMD EPYC, Intel Xeon)."]}